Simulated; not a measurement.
{"formula": "LiCa2InGe2", "space_group": "Pnma", "property": "effective masses", "method": {"name": "r²SCAN without spin–orbit coupling or phonons, as the bare bands' conductivity masses, averaged over each edge's carriers at 300 K", "program": "The DFT code and BoltzTraP2 26.3.1", "known_error": "In our tests against HSE06 with spin–orbit coupling, r²SCAN's mean masses were 8% off for the electrons of 12 semiconductors and 13% off for the holes of nine, which were mostly too light."}, "notes": ["A carrier's mass is the harmonic mean over directions.", "The distance to the next band is the least at one k-point, among the states within 0.1 eV of the edge.", "Spin–orbit coupling on its heavy atoms can change the masses markedly."], "caution": "The crystal's structure or ground state is in some doubt; see the notes after the results.", "values": {"electron_mass_mₑ": 0.31, "electron_masses_by_direction_mₑ": {"along b": 0.12, "along a": 1.3, "along c": 1.4}, "electron_density_of_states_mass_mₑ": 0.85, "effective_density_of_conduction_states_at_300_K_per_cm3": 2e+19, "conduction_bottom_at": "Γ", "distance_to_the_next_conduction_band_eV": 0.0, "hole_mass_mₑ": 0.2, "hole_masses_by_direction_mₑ": {"along b": 0.092, "along c": 0.45, "along a": 0.55}, "hole_density_of_states_mass_mₑ": 0.26, "effective_density_of_valence_states_at_300_K_per_cm3": 3.3e+18, "valence_top_at": "Γ", "distance_to_the_next_valence_band_eV": 0.15}, "structure": {"cell": {"a": 7.234, "b": 4.423, "c": 16.834}, "sites": [["Li", "4c", 0.0132, 0.25, 0.0671], ["Ca", "4c", 0.0094, 0.25, 0.7797], ["Ca", "4c", 0.1571, 0.25, 0.5625], ["In", "4c", 0.1587, 0.25, 0.3464], ["Ge", "4c", 0.2289, 0.25, 0.9363], ["Ge", "4c", 0.2765, 0.25, 0.1861]], "relaxed_in": "r²SCAN", "starting_structure": "a measured one from the Crystallography Open Database"}, "ground_state": {"method": "r²SCAN", "program": "dft", "energy_above_hull_meV_per_atom": 0, "magnetic_order": "none"}, "notes_on_the_results": {"notes": ["The remaining notes are on the crystal's structure and ground state.", "In r²SCAN, a gap as narrow as this crystal's is often half the real one, or less."]}, "run_times": {"this_property": ["r²SCAN single point with band energies, 6 runs (24 atoms, 48 k-points): from 17 s (bands at 27 k-points) to 90 s (bands at 246 k-points) on 16 vCPUs (AMD EPYC), summing to 5.0 min.", "BoltzTraP2, band interpolation and Boltzmann transport (24 atoms, 8 bands, 608 irreducible k-points): 18 s on 4 vCPUs (AMD EPYC).", "Together these used 82 vCPU-minutes."]}}